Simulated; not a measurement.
{"formula": "Sc3CuGa3Ge2", "space_group": "P-62m", "property": "optical response and colour of a metal", "method": {"name": "r²SCAN", "program": "dft", "known_error": "In our tests on 21 metals, its reflectance near 633 nm missed the measured one by 4 percentage points in the median, but by 19 to 28 in copper, TiN and AuAl₂, and in an earlier test by 38 in VN."}, "notes": ["The spectrum is that of independent particles, without local fields or spin–orbit coupling. The free electrons' damping isn't calculated, but taken as 0.1 eV. The transitions between bands are smeared by 0.1 eV, and their lifetimes, which would smooth peaks and dips, are left out.", "A reflectance is a flat surface's at normal incidence, and the colour is that of its mirror reflection in daylight. They and ε are means over polarisations. The film is free-standing and has that mean ε, and the sunlight is AM1.5G. The sphere is far smaller than the wavelength, and a value for a range is a mean over photon energy. The dip is the lowest clear local minimum from 390 to 750 nm, and its place is only rough.", "The lowest plasmon is taken as the first energy at which ε₁ rises through zero with an ε₂ under 2, or under 5 if that zero is sharp. The strongest peak of energy loss can lie far higher. Over 8 eV ε₁ often grazes zero, so the plasmon can be many eV wide, and another zero could have counted. Its energy hasn't been tested against measurement."], "structure": {"cell": {"a": 6.735, "c": 3.929}, "sites": [["Sc", "3f", 0.4005, 0, 0], ["Cu", "1a", 0, 0, 0], ["Ga", "3g", 0.7611, 0, 0.5], ["Ge", "2d", "1/3", "2/3", 0.5]], "relaxed_in": "r²SCAN", "starting_structure": "a calculated one from the Alexandria database"}, "values": {"unscreened_plasma_energy_of_free_electrons_eV": 3.66, "least_unscreened_plasma_energy_over_polarisations_eV": 3.3, "polarisation_of_plasmon_and_onset": "across c", "lowest_plasmon_eV": 15.29, "interband_onset_eV": null, "reflectance_percent": {"450 nm": 54, "550 nm": 52, "633 nm": 56, "650 nm": 55}, "permittivity_at_633_nm": {"ε1": 2.2, "ε2": 25}, "dip_in_reflectance": {"wavelength_nm": 520, "reflectance_percent": 51}, "interband_ε2": {"0.5 eV": 27, "0.75 eV": 22, "1 eV": 33, "1.25 eV": 41, "1.5 eV": 33, "2 eV": 24, "3 eV": 19, "5 eV": 9.2}, "colour_CIELAB": {"L*": 78, "a*": 3, "b*": -1, "C*": 3}, "sunlight_absorbed_by_an_opaque_piece_percent": 43, "daylight_through_a_10_nm_film_percent": 20, "width_of_hyperbolic_range_eV": 0.0, "absorption_of_a_small_sphere_in_water_um2_per_um3": {"400 to 700 nm": 12, "700 to 1350 nm": 3.9}, "mean_interband_ε2_from_800_to_2500_nm": 32}, "ground_state": {"method": "r²SCAN", "program": "dft", "energy_above_hull_meV_per_atom": 27, "magnetic_order": "none"}, "notes_on_the_results": {"notes": ["The free electrons' plasma energy is 3.66 eV (3.8 across c and 3.3 along c). The plasmon is given for light polarised across c, where the crystal conducts best. That polarisation's ε₁ first rises through zero at 0.67 eV, but with an ε₂ of 32 that is too damped to count as a plasmon. The lowest zero that is sharp, or has little loss, is the plasmon at 15.29 eV.", "Up to 8 eV, the mean ε₂ of the transitions between bands has a local peak of 43 at 1.2 eV. For light polarised across c, the ε₂ of the transitions between bands is already over 1 at 0.3 eV, the lowest energy that is looked at, so no onset is given. A clear window, in which it stays under 1 just above the plasmon, is looked for only where the plasmon lies under 5 eV.", "At 633 nm, depending on the polarisation, it reflects 58% across c and 51% along c, a contrast of 7 points.", "The absorption of a small sphere of it in water has no strong, clear peak between 0.5 and 5 eV, but rises to 55 μm² per μm³ by 5 eV. The sphere's plasmon needs ε₁ near −3.5 and a small ε₂.", "From 2.55 eV to 3.70 eV, ε₁ is negative for one polarisation and positive for another, and that is the widest of several such stretches. But to count as hyperbolic it has to be larger in size than ε₂ in both, and no such range is 0.05 eV wide. Within that stretch it comes nearest at 3.20 eV, where ε is −3.7 + 19i across c and 3.5 + 13i along c."]}, "run_times": {"this_property": ["r²SCAN single point with independent-particle optics (9 atoms, 539 k-points, 122 bands, k·p interpolation between the k-points): 91 s on 4 vCPUs (AMD EPYC)."]}}